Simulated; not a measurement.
{"formula": "YCu", "space_group": "Cmcm", "property": "orbital make-up of the electronic states", "method": {"name": "r²SCAN, with Löwdin's projections of the states", "program": "our DFT code", "known_error": "In our tests on 61 crystals, our DFT code and VASP agreed within 0.05 eV on a centre and 1 point on a share nine times in ten, but another choice of orbitals often changes a share by 10 to 60% of itself, and typically moves a centre by 0.1 eV, or by 0.3 for an early metal's d and 0.7 for a metal's p."}, "notes": ["Our DFT code projects the states on free atoms' orbitals, made orthogonal by Löwdin's method, and our own script averages over energy, so counts and shares are approximate.", "A shell's centre is the mean energy of the middle 80% of its filled states, over all its element's atoms, and its marks are the means around their 10% and 90% points. Its count includes its share of the bonds, so a formally empty shell has one too.", "Energies are from the Fermi level, and states are counted down to −12 eV, or −17 for Y 4d. A shell may have gaps between its marks, so its centre is a mean and needn't be a level. Weight in a distant band can pull a mark far out, and the centre too.", "Densities of states are of both spins, and are converged to about 5%, except beside narrow peaks and in dips. Those at the Fermi level are averaged over about 0.1 eV, so beside a steep edge they take in its tail.", "The rest of the states lies in shells that aren't named, such as most elements' outer s, or in no orbital, as between the atoms. Most metals' empty p shells aren't projected on, so their neighbours' counts and shares take in part of that weight.", "The d shell of Y is wide enough to take in part of the neighbours' states, so its weight in the filled states and at the Fermi level can be too high."], "caution": "The crystal's structure or ground state is in some doubt; see the notes after the results.", "structure": {"cell": {"a": 3.755, "b": 10.236, "c": 4.483}, "sites": [["Y", "4c", 0, 0.1392, 0.25], ["Cu", "4c", 0, 0.4299, 0.25]], "relaxed_in": "r²SCAN", "starting_structure": "a calculated one from the Alexandria database"}, "values": {"filled_shells": {"Y 4d": {"electrons_per_atom": 2.2, "centre_eV": -1.88, "lower_mark_eV": -4.2, "upper_mark_eV": -0.2}, "Cu 3d": {"electrons_per_atom": 9.7, "centre_eV": -3.41, "lower_mark_eV": -3.9, "upper_mark_eV": -2.8}}, "states_at_the_fermi_level_per_eV_per_atom": 0.83, "mean_states_per_eV_per_atom_in_ranges_from_the_fermi_level": {"−1.5 to 0 eV": 0.59, "−0.3 to 0 eV": 0.68, "0 to 0.3 eV": 0.83, "0 to 1.5 eV": 1.01}, "shares_at_the_fermi_level_percent": {"Y 4d": 71, "Cu 3d": 5, "the rest": 24}, "states_at_the_fermi_level_per_eV_per_atom_of_its_element": {"Y 4d": 1.18, "Cu 3d": 0.075}}, "ground_state": {"method": "r²SCAN", "program": "our DFT code", "energy_above_hull_meV_per_atom": 11, "magnetic_order": "none"}, "notes_on_the_results": {"notes": ["Within 1.5 eV of the Fermi level the density of states, per eV and atom and averaged over about 0.1 eV, is highest (1.16) at +1.10 eV. Within 1.5 eV of the Fermi level it is lowest (0.33) at the lower end of that range.", "The remaining notes are on the crystal's structure and ground state.", "The crystal lies 11 meV per atom above another structure of this formula, one from the Materials Project in space group Pnma."]}, "run_times": {"this_property": ["Our DFT code, r²SCAN single point with density of states (4 atoms, 800 k-points, 5,415-point k-mesh for the density of states): 20 s on 16 vCPUs (Intel Xeon)."]}}